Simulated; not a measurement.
{"material": "amorphous SiO₂/largely crystalline HfO₂ with an oxide layer of 75% Be and 25% In", "family": "dipole layers between amorphous silica and largely crystalline hafnia", "design": {"dopant": "In", "codopant": "Be", "share": 75}, "added_cations_1e14_per_cm2": {"Be": 5.44, "In": 1.81}, "method": "Learned potentials made this structure. NEP89 quenched the two films, and PET-MAD relaxed them, and then, with every mass set to 25 u, melted the middle of the stack at 5000 K, held it at 3200 K for 4.5 ps, cooled it to 1400 K in 9 ps and then to 100 K, and relaxed it. r²SCAN at 500 eV (PAW, Γ point, dipole correction) then relaxed it for up to 12 steps, towards 0.12 eV/Å. Atoms tagged 0 stayed where the potentials put them, and those tagged 2 moved as one body. The undoped stacks' and crystalline oxides' values were calculated beforehand in the DFT code, with the same PAW files. A threshold shift is the vacuum step of a blank, which is the same stack with a layer of HfO₂, less this stack's.", "check_against_measurements": "This method missed its check: for six elements, differences between mean shifts were 0.32 V off, where 0.25 was allowed and predicting no change gives 0.44. That supports a large change's direction, and not its size. The other quantities are unchecked. No measured shift was compared for Be. No measured shift was compared for In.", "limits": "There is no silicon channel, gate metal or fixed charge, and the layer was put at the interface by hand. The potentials have no explicit long-range electrostatics. PET-MAD's energies favour large dipoles more than r²SCAN's do, so it probably exaggerates differences between layers. The slab's free faces can set its gap. The melt's height is fixed by an assumed volume for each oxide, which the added thickness mostly repeats.", "note": "This is one small glass. Its step scatters from glass to glass by 0.6 to 1.2 V, depending on the layer, so only the mean of many is a prediction. A state's shares are as the DFT code divides it among the atoms, and another division would give other shares.", "zero_of_the_shifts": "The blank only adds HfO₂ to HfO₂, which should shift nothing, yet its vacuum step lies 0.26 ± 0.05 V from that of the stack with no layer, for an unknown cause. So the zero of these shifts is unsure by about that much, and those from the blank were mostly more negative than the measured ones.", "threshold_shift_of_all_cells_V": {"mean": 0.143, "standard_error": 0.076, "cells": 128, "mean_from_the_stack_with_no_layer": 0.407}, "r2SCAN": {"vacuum_step_hafnia_less_silica_eV": -1.859, "slab_gap_eV": 3.899, "highest_filled_state_shares": {"O": 0.94, "Si": 0.04, "Hf": 0.0, "Be": 0.02, "In": 0.0}, "lowest_empty_state_shares": {"O": 0.51, "Si": 0.01, "Hf": 0.23, "Be": 0.02, "In": 0.23}, "threshold_shift_V": 0.398, "largest_force_left_eV_per_angstrom": 0.118, "dopants": {"Be": {"effective_coordination_number": 2.99, "oxygen_bond_angstrom": 1.549, "share_of_its_oxygens_on_Si": 0.71, "share_of_its_oxygens_on_Hf": 0.36}, "In": {"effective_coordination_number": 5.0, "oxygen_bond_angstrom": 2.122, "share_of_its_oxygens_on_Si": 0.09, "share_of_its_oxygens_on_Hf": 0.91}}, "Si_O_Si_bridges": 40, "oxygens_on_one_Si": 16, "O_O_bonds": 0}, "structure_from_the_learned_potentials": {"cell_angstrom": [10.5, 10.5, 28.0], "elements": "O Si O O O O O O O O O O O Si Si Si O O Si Si O O O O Si Si O Si Si O Si O Si O O O O Si O Si Si O O O Si O O O O O Si O O O O O O O Si O Si O Si O O Si Si Si Si O O O Hf O O Hf Hf O O O O O O O O O O O O Hf O O O Hf O Hf O O O O O O Hf O Hf O O Hf Hf Hf O O Hf O O O Hf Hf O O O O Hf O Hf Hf O Hf O Hf O Hf O O Hf Hf O O O Hf O O O Hf O Be Be O O O In Be Be O Be O Be O In O O", "tags": "01100111000100001100110111110001100100111000001010010110000111100011001111121122222111212221111211212221112211212222112211212122112221122211121211111111111111111", "positions_angstrom": [[9.02, 7.674, 6.075], [9.461, 9.802, 13.075], [2.136, 7.324, 13.142], [6.569, 7.898, 8.685], [5.704, 0.952, 7.726], [1.763, 9.42, 9.729], [9.115, 8.276, 13.054], [2.635, 1.629, 9.877], [7.184, 9.766, 6.137], [5.627, 4.313, 5.509], [6.888, 3.154, 7.393], [1.891, 4.085, 10.839], [9.786, 10.264, 6.034], [10.114, 6.482, 6.413], [3.222, 9.884, 6.355], [6.782, 3.162, 5.765], [0.386, 6.544, 15.002], [2.946, 9.878, 12.512], [4.653, 4.762, 6.774], [9.652, 3.538, 6.049], [5.706, 6.056, 10.434], [0.511, 10.293, 13.364], [3.261, 10.345, 7.907], [5.66, 2.649, 9.768], [6.114, 5.556, 11.92], [2.108, 7.792, 9.822], [1.648, 8.76, 17.02], [1.294, 6.053, 13.736], [9.175, 4.836, 8.671], [6.327, 1.685, 5.275], [5.993, 0.391, 6.202], [8.79, 0.241, 11.922], [2.06, 1.995, 16.286], [0.166, 2.249, 5.908], [3.303, 5.57, 6.35], [0.343, 5.43, 12.547], [5.41, 5.811, 7.74], [2.508, 6.942, 6.767], [9.011, 0.07, 14.519], [5.675, 2.692, 11.358], [7.739, 8.815, 9.358], [2.224, 7.022, 8.359], [3.272, 8.268, 6.274], [9.987, 6.098, 8.005], [8.67, 9.215, 6.565], [1.891, 0.118, 5.734], [8.38, 8.002, 10.55], [4.352, 3.371, 7.611], [6.331, 1.326, 11.894], [10.084, 5.055, 5.602], [0.534, 0.724, 6.437], [9.929, 4.6, 10.104], [1.067, 7.062, 6.055], [1.753, 1.824, 12.337], [6.517, 3.972, 11.834], [8.748, 9.251, 8.187], [8.274, 3.358, 5.193], [9.363, 3.619, 7.632], [5.638, 2.512, 8.199], [4.084, 2.917, 11.873], [7.233, 0.04, 11.461], [3.367, 7.808, 10.9], [0.672, 5.226, 10.965], [4.597, 10.316, 5.635], [0.81, 0.624, 8.066], [6.348, 6.304, 8.94], [2.502, 2.621, 11.195], [3.232, 8.31, 12.467], [2.168, 0.381, 8.956], [7.698, 5.417, 8.935], [8.81, 3.601, 16.905], [1.053, 6.732, 10.479], [0.192, 7.357, 16.774], [7.132, 3.338, 19.23], [7.895, 4.831, 14.527], [1.942, 0.722, 22.374], [1.772, 10.017, 18.587], [0.199, 8.682, 19.19], [3.691, 7.121, 22.806], [3.691, 9.928, 22.746], [7.19, 9.93, 22.754], [7.193, 1.871, 22.805], [3.692, 4.678, 22.752], [1.882, 3.451, 16.914], [5.026, 4.871, 15.544], [0.128, 3.764, 19.115], [8.932, 4.725, 20.798], [0.599, 1.523, 15.624], [8.941, 7.446, 20.99], [8.941, 0.724, 22.376], [5.44, 9.973, 20.793], [3.29, 2.059, 15.162], [2.585, 0.914, 17.363], [3.33, 7.435, 17.588], [5.293, 0.137, 17.474], [1.942, 5.973, 22.379], [7.347, 8.414, 19.018], [4.904, 5.537, 13.047], [8.931, 9.974, 20.792], [6.105, 10.324, 14.609], [7.19, 4.681, 22.76], [5.441, 4.725, 20.797], [5.443, 0.723, 22.378], [5.316, 7.561, 16.96], [5.973, 1.344, 18.799], [9.19, 6.347, 17.815], [3.692, 1.869, 22.804], [0.193, 3.309, 21.278], [7.333, 7.351, 17.22], [2.05, 4.461, 18.611], [1.939, 4.72, 20.796], [7.077, 7.205, 15.15], [3.694, 8.559, 21.275], [1.943, 2.194, 20.987], [5.442, 7.446, 20.993], [1.939, 9.969, 20.791], [4.045, 3.889, 14.053], [8.807, 4.578, 18.627], [0.19, 9.928, 22.744], [0.193, 7.121, 22.804], [8.988, 8.681, 16.878], [6.933, 5.316, 17.52], [0.192, 8.558, 21.274], [7.81, 0.811, 18.495], [7.192, 3.314, 21.281], [5.141, 1.211, 15.801], [7.193, 7.122, 22.807], [3.693, 3.31, 21.278], [3.399, 8.826, 19.069], [8.962, 9.63, 18.71], [0.194, 1.87, 22.803], [8.94, 5.975, 22.381], [5.444, 2.196, 20.992], [3.204, 7.082, 15.642], [4.982, 6.839, 14.973], [5.443, 5.974, 22.382], [8.942, 2.198, 20.99], [0.191, 4.679, 22.749], [3.749, 5.749, 18.546], [6.97, 3.779, 15.776], [3.688, 3.254, 19.21], [1.942, 7.443, 20.989], [5.573, 2.673, 17.274], [7.191, 8.563, 21.278], [7.29, 6.488, 12.554], [1.81, 0.332, 12.637], [7.545, 0.432, 14.865], [10.454, 0.54, 18.221], [6.728, 9.24, 12.29], [7.496, 1.622, 15.816], [5.339, 4.499, 18.606], [7.748, 6.257, 14.073], [7.996, 7.859, 12.019], [7.108, 10.242, 9.894], [5.762, 9.327, 13.452], [5.689, 2.704, 14.471], [0.021, 0.597, 14.588], [1.461, 6.248, 17.846], [9.312, 1.677, 16.996], [4.634, 8.228, 13.415], [2.327, 4.824, 14.087]]}, "structure_after_r2SCAN": {"cell_angstrom": [10.5, 10.5, 28.0], "elements": "O Si O O O O O O O O O O O Si Si Si O O Si Si O O O O Si Si O Si Si O Si O Si O O O O Si O Si Si O O O Si O O O O O Si O O O O O O O Si O Si O Si O O Si Si Si Si O O O Hf O O Hf Hf O O O O O O O O O O O O Hf O O O Hf O Hf O O O O O O Hf O Hf O O Hf Hf Hf O O Hf O O O Hf Hf O O O O Hf O Hf Hf O Hf O Hf O Hf O O Hf Hf O O O Hf O O O Hf O Be Be O O O In Be Be O Be O Be O In O O", "tags": "01100111000100001100110111110001100100111000001010010110000111100011001111121122222111212221111211212221112211212222112211212122112221122211121211111111111111111", "positions_angstrom": [[9.02, 7.674, 6.075], [9.335, 9.797, 13.066], [1.943, 7.364, 13.127], [6.569, 7.898, 8.685], [5.704, 0.952, 7.726], [1.75, 9.419, 9.716], [9.017, 8.266, 13.064], [2.608, 1.636, 9.874], [7.184, 9.766, 6.137], [5.627, 4.313, 5.509], [6.888, 3.154, 7.393], [1.854, 4.105, 10.854], [9.786, 10.264, 6.034], [10.114, 6.482, 6.413], [3.222, 9.884, 6.355], [6.782, 3.162, 5.765], [0.154, 6.549, 14.977], [2.806, 9.879, 12.513], [4.653, 4.762, 6.774], [9.652, 3.538, 6.049], [5.656, 6.033, 10.411], [0.366, 10.358, 13.347], [3.261, 10.345, 7.907], [5.651, 2.658, 9.768], [5.998, 5.538, 11.914], [2.06, 7.784, 9.81], [1.308, 8.714, 17.001], [1.119, 6.089, 13.74], [9.175, 4.836, 8.671], [6.327, 1.685, 5.275], [5.993, 0.391, 6.202], [8.665, 0.232, 11.915], [1.804, 1.966, 16.311], [0.166, 2.249, 5.908], [3.303, 5.57, 6.35], [0.227, 5.426, 12.527], [5.41, 5.811, 7.74], [2.508, 6.942, 6.767], [8.833, 0.047, 14.503], [5.615, 2.686, 11.355], [7.729, 8.819, 9.353], [2.224, 7.022, 8.359], [3.272, 8.268, 6.274], [9.987, 6.098, 8.005], [8.67, 9.215, 6.565], [1.891, 0.118, 5.734], [8.354, 8.014, 10.559], [4.352, 3.371, 7.611], [6.213, 1.293, 11.887], [10.084, 5.055, 5.602], [0.534, 0.724, 6.437], [9.904, 4.572, 10.1], [1.067, 7.062, 6.055], [1.718, 1.854, 12.349], [6.446, 3.962, 11.852], [8.748, 9.251, 8.187], [8.274, 3.358, 5.193], [9.363, 3.619, 7.632], [5.638, 2.512, 8.199], [4.017, 2.916, 11.832], [7.115, 0.012, 11.442], [3.287, 7.784, 10.92], [0.618, 5.233, 10.964], [4.597, 10.316, 5.635], [0.81, 0.624, 8.066], [6.348, 6.304, 8.94], [2.445, 2.63, 11.175], [3.082, 8.308, 12.464], [2.168, 0.381, 8.956], [7.698, 5.417, 8.935], [8.496, 3.53, 16.902], [0.987, 6.73, 10.455], [-0.14, 7.318, 16.759], [6.76, 3.257, 19.204], [7.629, 4.835, 14.557], [1.557, 0.62, 22.349], [1.405, 9.942, 18.579], [-0.181, 8.589, 19.158], [3.306, 7.018, 22.78], [3.306, 9.825, 22.721], [6.804, 9.827, 22.729], [6.807, 1.769, 22.779], [3.306, 4.576, 22.726], [1.615, 3.442, 16.884], [4.748, 4.809, 15.517], [-0.231, 3.688, 19.086], [8.546, 4.623, 20.773], [0.347, 1.52, 15.634], [8.555, 7.344, 20.965], [8.555, 0.622, 22.351], [5.054, 9.871, 20.768], [3.046, 1.992, 15.195], [2.21, 0.897, 17.444], [3.004, 7.374, 17.56], [4.935, 0.085, 17.399], [1.556, 5.87, 22.353], [6.99, 8.319, 19.004], [4.758, 5.486, 13.012], [8.545, 9.871, 20.767], [5.934, 10.25, 14.566], [6.804, 4.578, 22.734], [5.055, 4.622, 20.772], [5.057, 0.621, 22.353], [5.005, 7.453, 16.972], [5.6, 1.284, 18.741], [8.86, 6.262, 17.774], [3.306, 1.766, 22.779], [-0.193, 3.207, 21.253], [7.013, 7.279, 17.208], [1.694, 4.416, 18.594], [1.554, 4.618, 20.771], [6.779, 7.203, 15.129], [3.308, 8.456, 21.25], [1.557, 2.092, 20.962], [5.056, 7.343, 20.968], [1.553, 9.867, 20.766], [3.818, 3.839, 13.994], [8.45, 4.509, 18.612], [-0.196, 9.826, 22.719], [-0.193, 7.018, 22.779], [8.635, 8.626, 16.866], [6.603, 5.24, 17.508], [-0.193, 8.455, 21.249], [7.431, 0.735, 18.442], [6.806, 3.212, 21.256], [4.915, 1.138, 15.714], [6.808, 7.02, 22.782], [3.307, 3.207, 21.253], [3.033, 8.746, 19.056], [8.587, 9.563, 18.694], [-0.192, 1.767, 22.778], [8.555, 5.872, 22.356], [5.058, 2.094, 20.967], [2.932, 7.115, 15.601], [4.703, 6.776, 14.965], [5.057, 5.871, 22.357], [8.556, 2.095, 20.965], [-0.195, 4.576, 22.724], [3.403, 5.694, 18.55], [6.695, 3.734, 15.75], [3.326, 3.177, 19.177], [1.556, 7.341, 20.964], [5.286, 2.599, 17.199], [6.806, 8.461, 21.253], [7.16, 6.489, 12.552], [1.692, 0.356, 12.649], [7.351, 0.37, 14.83], [10.084, 0.456, 18.23], [6.608, 9.203, 12.255], [7.246, 1.57, 15.76], [4.975, 4.418, 18.555], [7.51, 6.258, 14.089], [7.924, 7.828, 12.009], [7.053, 10.231, 9.872], [5.644, 9.235, 13.422], [5.447, 2.658, 14.408], [-0.178, 0.613, 14.577], [1.139, 6.193, 17.792], [9.023, 1.611, 16.97], [4.474, 8.185, 13.401], [2.171, 4.882, 14.106]]}, "run_times": ["melt and quench of 2 cells with the learned potential PET-MAD, 64 runs (161 atoms): 4,097 to 6,039 s each on 4 vCPUs (AMD EPYC).", "r²SCAN relaxation, 128 runs (161 atoms): 120 to 942 s each on 16 vCPUs (AMD EPYC, Intel Xeon).", "HSE06 single point, 4 runs (161 atoms): 430 to 622 s each on 16 vCPUs (AMD EPYC)."]}